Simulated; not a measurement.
{"formula": "Sr2ZnSn3", "space_group": "Pmm2", "property": "electric field gradients and quadrupole couplings", "method": {"name": "r²SCAN", "program": "dft", "known_error": "In our tests on 74 crystals, 83 quadrupole couplings of various elements lay typically 10% from the measured ones, and within 25% four times in five, though small ones can be far off."}, "notes": ["The gradients are for atoms at rest. Vzz is the tensor's principal value of largest size. A coupling is the size of eQVzz/h, for the isotope's tabulated quadrupole moment Q (Stone, IAEA, INDC(NDS)-0833, 2021). A site's number counts its element's sites in the structure's order.", "Spin–orbit coupling is left out, which can move the gradients at and beside Sn. In our tests it moved some heavy elements' by next to nothing, and Bi's in Bi₂Se₃ by over half."], "caution": "Some of these results are doubtful; see the notes after them.", "values": {"sites": {"Sr1": {"Vzz_1e21_V_per_m2": 1.36, "asymmetry": 0.23, "isotope": "87Sr", "quadrupole_coupling_size_MHz": 10.0, "highest_NQR_line_MHz": 1.66}, "Sr2": {"Vzz_1e21_V_per_m2": 1.03, "asymmetry": 0.46, "isotope": "87Sr", "quadrupole_coupling_size_MHz": 7.58, "highest_NQR_line_MHz": 1.24}, "Zn": {"Vzz_1e21_V_per_m2": 3.64, "asymmetry": 0.73, "Vzz_axis": "along b", "isotope": "67Zn", "quadrupole_coupling_size_MHz": 10.7, "highest_NQR_line_MHz": 2.97}, "Sn1": {"Vzz_1e21_V_per_m2": -15.0, "asymmetry": 0.93}, "Sn2": {"Vzz_1e21_V_per_m2": -15.3, "asymmetry": 0.32}, "Sn3": {"Vzz_1e21_V_per_m2": 15.6, "asymmetry": 0.17}}}, "structure": {"cell": {"a": 4.707, "b": 4.8, "c": 8.081}, "sites": [["Sr", "1a", 0, 0, 0], ["Sr", "1c", 0.5, 0, 0.4881], ["Zn", "1b", 0, 0.5, 0.6722], ["Sn", "1b", 0, 0.5, 0.351], ["Sn", "1d", 0.5, 0.5, 0.1564], ["Sn", "1d", 0.5, 0.5, 0.8046]], "relaxed_in": "r²SCAN", "starting_structure": "a calculated one from the Alexandria database"}, "ground_state": {"method": "r²SCAN", "program": "dft", "energy_above_hull_meV_per_atom": 77, "magnetic_order": "none"}, "notes_on_the_results": {"notes": ["At Sr1, Sr2, Sn1, Sn2 and Sn3, a coarser mesh of k-points may change the gradient by up to a quarter, or by 0.04 × 10²¹ V/m² where it is small.", "Where the asymmetry is near 1, Vzz's sign and axis say little."]}, "run_times": {"this_property": ["r²SCAN single point with electric field gradients (6 atoms, 2,184 k-points): 21 s on 16 vCPUs (Intel Xeon).", "r²SCAN single point with electric field gradients (6 atoms, 1,000 k-points): 68 s on 4 vCPUs (Intel Xeon).", "Together these used 10 vCPU-minutes."]}}